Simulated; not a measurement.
{"formula": "K3SmTb2Te6", "space_group": "C2/m", "property": "refractive index and optical absorption", "method": {"name": "r²SCAN+rVV10 by independent particles, moved to HSE06's gap, without excitons, local fields, phonons or spin–orbit coupling", "program": "our DFT code", "known_error": "We have no test with 4f electrons held in the core, and in our tests on 54 other crystals with direct gaps over 1.2 eV, it missed the refractive index measured below the gap by 3% on average."}, "notes": ["If p, d or f levels of Te form a band edge, spin–orbit coupling mixes them, which can brighten a weak or forbidden transition, though not one that parity forbids, and can shrink the spread between polarisations. The 4f electrons of Sm and Tb are held in the core, so every transition from or to them is missing, and the real crystal can absorb light below these onsets.", "The onsets share the error of HSE06's gap. In our tests on six semiconductors with 4f electrons in the core, HSE06's gap was narrower than the measured one, mostly an edge of absorption, by 0.35 eV on average and by up to 0.6.", "Coordinates of k are in the reciprocal axes of the conventional cell.", "The remaining notes are on the crystal's structure and ground state.", "Sm and Tb are calculated as trivalent, with their 4f electrons held in the core, so those moments and levels are left out. Their PAW files are pslibrary's, regenerated with an added f projector that was set by agreement with VASP.", "Sm's empty 4f level may really lie below the conduction band, and narrow the gap.", "The gap in r²SCAN+rVV10 is typically 20 to 30% too narrow, by our tests.", "With spin–orbit coupling a gap in r²SCAN+rVV10 is usually too narrow, so it needn't be nearer the real one than the gap without.", "The ground state's values with spin–orbit coupling are our DFT code's without it, plus the changes that VASP finds in r²SCAN, since our DFT code can't add it with our PAW files that hold 4f electrons in the core."], "caution": "Some of these results are doubtful; see the notes after them.", "structure": {"cell": {"a": 7.775, "b": 13.468, "c": 8.508, "beta": 107.74}, "sites": [["K", "2a", 0, 0, 0], ["K", "4g", 0, 0.3346, 0], ["Sm", "2d", 0, 0.5, 0.5], ["Tb", "4h", 0, 0.1668, 0.5], ["Te", "4i", 0.234, 0, 0.7132], ["Te", "8j", 0.2397, 0.3315, 0.7136]], "relaxed_in": "r²SCAN+rVV10", "starting_structure": "a calculated one from the Alexandria database"}, "values": {"refractive_index_at_long_wavelengths": 2.5, "electronic_permittivity": 6.26, "refractive_index_at_589_nm": 2.81, "refractive_index_at_589_nm_by_polarisation": {"perpendicular to the ab plane": 2.59, "along b": 2.92, "along a": 2.92}, "birefringence_at_long_wavelengths": 0.179, "birefringence_at_589_nm": 0.327, "abbe_number": null, "onset_of_direct_absorption_at_1_per_μm_eV": 2.81, "onset_above_band_gap_eV": 0.93, "onset_of_direct_absorption_at_10_per_μm_eV": 2.9, "direct_absorption_at_589_nm_per_μm": 0, "efficiency_of_an_ideal_solar_cell_0.5_μm_thick_by_direct_absorption_percent": 4.4}, "ground_state": {"method": "r²SCAN+rVV10", "program": "our DFT code", "energy_above_hull_meV_per_atom": 0, "magnetic_order_without_4f_moments": "none"}, "notes_on_the_results": {"notes": ["Every transition is moved up by 0.41 eV, which makes the least direct gap 2.54 eV, as in HSE06. The band gap in HSE06 is 1.88 eV, and without phonons nothing is absorbed between the two.", "The transition across r²SCAN+rVV10's least direct gap, at a point near k = (0, 0.84, 0), is forbidden or nearly so: its Kane energy 2|p|²/m is under 0.01 eV. The first transition at that point whose mean Kane energy is 1 eV or more lies 0.46 eV higher.", "Some polarisation reaches 1 per μm at 2.80 eV, and at 2.91 eV all of them do, a spread of 0.11 eV. The first polarisation lies along a and the last perpendicular to the ab plane, 90° apart.", "Up to 10 eV, the mean ε₂, smoothed by 0.1 eV, has peaks of 12 at 3.2 eV, 9.4 at 5.4 eV and 8.5 at 6.5 eV.", "The mean index rises by 0.3925 from 656 to 486 nm, for an Abbe number of 4.6, which doesn't count, since the crystal absorbs at or near those wavelengths.", "Sunlight (AM1.5G) offers 17.4 mA/cm² above the band gap of 1.88 eV, of which a film 500 nm thick on a mirror, with no reflection at its front, absorbs 3.1 by direct transitions. With only the radiative loss of a perfect absorber with that gap, a film's efficiency would be 4.4%. With so indirect a gap a real film also absorbs with a phonon's help, as silicon does, and could be far more efficient.", "Spin–orbit coupling, which is left out, narrows the least direct gap by an estimated 0.13 eV, and may move the onsets by as much.", "The remaining notes are on the crystal's structure and ground state.", "The ground state's band edges weren't searched for again with spin–orbit coupling, so its gap with that may be too wide."]}, "run_times": {"this_property": ["Our DFT code, HSE06 single point with band energies (12 atoms, 3×3×3 k-mesh, bands at 7 k-points): 2.4 min on 16 vCPUs (AMD EPYC).", "Our DFT code, r²SCAN+rVV10 single point with independent-particle optics (12 atoms, 45 k-points, 166 bands, k·p interpolation between the k-points): 3.7 min on 4 vCPUs (Intel Xeon).", "Our DFT code, r²SCAN+rVV10 single point with independent-particle optics (12 atoms, 45 k-points, 1 k-point for the optics, 40 empty bands): 65 s on 4 vCPUs (Intel Xeon).", "Together these used 58 vCPU-minutes."]}}